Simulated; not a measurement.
{"formula": "Sr2Tc2Si2C", "space_group": "C2/m", "property": "plasma frequency and Fermi velocity", "method": {"name": "r²SCAN", "program": "The DFT code and BoltzTraP2 26.3.1", "known_error": "In our tests on 28 metals, its plasma frequencies missed the measured ones by 13% in the median and were mostly too high, most of all in the magnets Fe and FeSn, at 1.7 and 2.6 times the measured."}, "notes": ["BoltzTraP2 interpolated the bands from 8717 irreducible k-points. The sums over the Fermi surface are at 300 K, without spin–orbit coupling. The plasma frequency is Drude's, unscreened. All electrons are taken to have one mean free path λ, which isn't calculated. Correlations that make electrons heavier are left out."], "values": {"plasma_frequency_eV": 2.67, "rms_fermi_velocity_1e5_m_per_s": 3.09, "resistivity_times_mean_free_path_1e-16_ohm_m2": 23.2, "lowest_plasma_frequency_eV": 1.75, "highest_plasma_frequency_eV": 3.78, "resistivity_times_mean_free_path_along_best_axis_1e-16_ohm_m2": 12.2, "resistivity_times_mean_free_path_along_worst_axis_1e-16_ohm_m2": 48.9}, "structure": {"cell": {"a": 11.406, "b": 4.201, "c": 7.514, "beta": 127.53}, "sites": [["Sr", "4i", 0.4366, 0, 0.6914], ["Tc", "4i", 0.1944, 0, 0.0813], ["Si", "4i", 0.1864, 0, 0.7543], ["C", "2a", 0, 0, 0]], "relaxed_in": "r²SCAN", "starting_structure": "a calculated one from the Alexandria database"}, "ground_state": {"method": "r²SCAN", "program": "dft", "energy_above_hull_meV_per_atom": 0, "magnetic_order": "none"}, "notes_on_the_results": {"notes": ["The plasma frequency is 3.78 eV along b, 2.00 at 6° from the normal to the bc plane and 1.75 at 6° from c, with a root mean square of 2.67. On their own k-mesh, these sums have 0.58 states per eV and atom at the Fermi level.", "The resistivity times λ is 12.2 × 10⁻¹⁶ Ω m² along b, 37.1 at 16° from the normal to the bc plane and 48.9 at 16° from c, with a harmonic mean of 23.2."]}, "run_times": {"this_property": ["r²SCAN single point with band energies, 13 runs (7 atoms, 360 k-points): from 8 s (bands at 320 k-points) to 66 s (bands at 2,179 k-points) on 16 vCPUs, summing to 5.2 min.", "BoltzTraP2, band interpolation and Boltzmann transport, 4 runs (7 atoms, 4 bands): from 2 s (137 irreducible k-points) to 59 s (3,128 irreducible k-points) on 4 vCPUs (AMD EPYC), summing to 68 s.", "BoltzTraP2, band interpolation and Boltzmann transport (7 atoms, 4 bands, 8,717 irreducible k-points): 2.9 min on 32 vCPUs (AMD EPYC).", "Together these used 3.0 vCPU-hours."]}}